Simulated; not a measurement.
{"formula": "PdPtAgAu", "space_group": "R3m", "property": "electric field gradients and quadrupole couplings", "method": {"name": "r²SCAN", "program": "our DFT code", "known_error": "These runs use's own PAW data, which differ from the ground state's."}, "notes": ["The gradients are for atoms at rest. Vzz is the tensor's principal value of largest size. A coupling is the size of eQVzz/h, for the isotope's tabulated quadrupole moment Q (Stone, IAEA, INDC(NDS)-0833, 2021).", "Spin–orbit coupling is left out, which can move the gradients at and beside Pt and Au. In our tests it moved some heavy elements' by next to nothing, and Bi's in Bi₂Se₃ by over half.", "We haven't compared a gradient at Pt with measurement, so the known error doesn't cover it."], "caution": "Some of these results are doubtful; see the notes after them.", "values": {"sites": {"Pd": {"Vzz_1e21_V_per_m2": -2.93, "asymmetry": 0.0, "isotope": "105Pd", "quadrupole_coupling_size_MHz": 46.8, "highest_NQR_line_MHz": 14.0}, "Pt": {"Vzz_1e21_V_per_m2": -8.33, "asymmetry": 0.0}, "Ag": {"Vzz_1e21_V_per_m2": -3.49, "asymmetry": 0.0}, "Au": {"Vzz_1e21_V_per_m2": 6.07, "asymmetry": 0.0, "Vzz_axis": "along c", "isotope": "197Au", "quadrupole_coupling_size_MHz": 80.3, "highest_NQR_line_MHz": 40.1}}}, "structure": {"cell": {"a": 2.809, "c": 28.336}, "sites": [["Pd", "3a", 0, 0, 0], ["Pt", "3a", 0, 0, 0.4145], ["Ag", "3a", 0, 0, 0.8307], ["Au", "3a", 0, 0, 0.2501]], "relaxed_in": "r²SCAN", "starting_structure": "a calculated one from the Alexandria database"}, "ground_state": {"method": "r²SCAN", "program": "our DFT code", "energy_above_hull_meV_per_atom": 55, "magnetic_order": "none"}, "notes_on_the_results": {"notes": ["By Löwdin's projections in our DFT code, Au's d orbitals hold 9.75 electrons, and dxy + dx²−y² − (dxz + dyz)/2 − dz² is −0.02, with z along the axis of Vzz. These counts move charge from anions to cations, so they compare only between sites with like neighbours, and to about 0.03 electron. A positive imbalance makes Vzz more positive, but uneven p orbitals, which aren't counted, often outweigh it.", "The gradient at Pd and Pt is what is left of large parts that cancel. In our repeats of gradients over 0.3 × 10²¹ V/m² that passed our other checks, our DFT code's and VASP's sizes differed by over a quarter at 3 of 36 sites of Pd.", "The gradient at Au is less sure than the known error says. Those of linear gold(I) were 11 to 38% too small, and those of square-planar gold(III) up to 1.9 mm/s off, most of all where the measured one is near zero.", "At Pd, Pt and Ag, a coarser mesh of k-points may change the gradient by up to a quarter, or by 0.04 × 10²¹ V/m² where it is small."]}, "run_times": {"this_property": ["Our DFT code, r²SCAN single point with electric field gradients (4 atoms, 16,000 k-points): 3.1 min on 4 vCPUs (Intel Xeon).", "Our DFT code, r²SCAN single point with electric field gradients on a coarser k-mesh as a check (4 atoms, 6,912 k-points): 74 s on 4 vCPUs (Intel Xeon).", "Our DFT code, r²SCAN single point (4 atoms, 3,456 k-points): 39 s on 4 vCPUs (AMD EPYC).", "Together these used 20 vCPU-minutes."]}}